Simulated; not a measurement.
{"formula": "Ca2BiVO6", "space_group": "Cmc2_1", "property": "point defect", "of": {"defect": "O vacancy", "site": ["O", "8b", 0.1525, 0.496, 0.7532]}, "method": {"name": "r²SCAN supercell at one k-point, searched from several starting structures in PBEsol, corrected for its size, and set against HSE06's band edges", "program": "VASP 6.6.1, with our DFT code for the band edges and the permittivity, and pydefect 0.10.1 for the correction", "known_error": "Seven anion vacancies' levels were 0.6 eV from measured ones on average; formation energies were 0.5 eV off for Schottky and Frenkel pairs, nearly all in halides, and a like calculation of neutral oxygen vacancies was 0.8 eV off."}, "notes": ["In such a compound of Bi and V, HSE06's gap may be too wide as well as too narrow, and the levels' depths err with it. The edges' error also passes into the formation energies of charged states, and of those with a shallow or localised carrier."], "caution": "Some of these results are doubtful; see the notes after them.", "structure": {"cell": {"a": 8.877, "b": 11.937, "c": 5.545}, "sites": [["Ca", "8b", 0.1965, 0.1064, 0], ["Bi", "4a", 0, 0.4099, 0.0139], ["V", "4a", 0, 0.1836, 0.4523], ["O", "4a", 0, 0.0534, 0.3216], ["O", "4a", 0, 0.1825, 0.7621], ["O", "8b", 0.1525, 0.496, 0.7532], ["O", "8b", 0.1559, 0.2475, 0.3343]], "relaxed_in": "r²SCAN", "starting_structure": "a calculated one from the Materials Project"}, "values": {"host_band_gap_eV": 4.2, "stable_charges": [2, 0], "further_charges_may_be_stable": true, "transition_levels": [{"charges": "+2/0", "above_valence_band_eV": 2.28, "below_conduction_band_eV": 1.93}], "formation_energy_with_fermi_level_at_valence_band_top_eV": {"+2": -2.53, "+1": -0.2, "0": 2.03}, "formation_energy_with_fermi_level_in_mid_gap_eV": 1.68, "growth_for_these_energies": {"favours_the_defect": "most", "chemical_potentials_from_elements_at_0_K_eV": {"O": -2.5}, "in_equilibrium_with": ["elemental Bi", "solid Ca₁₀V₆O₂₅ from the Materials Project", "solid CaO from the Materials Project"]}, "opposite_growth": {"chemical_potentials_from_elements_at_0_K_eV": {"O": -1.1}, "in_equilibrium_with": ["O₂ gas at 1000 K and 1 bar"], "adds_to_formation_energy_eV": 1.4}, "capture_of_a_carrier": {"charge_before": 0, "captures": "hole", "zero_phonon_line_eV": 2.23, "relaxation_energy_eV": 0.87, "mean_phonon_energy_meV": 43, "huang_rhys_factor": 20.4, "classical_barrier_to_nonradiative_capture_eV": 0.52, "emission_peak_if_radiative_eV": 1.35, "emission_width_at_300_K_eV": 0.55}}, "ground_state": {"method": "r²SCAN", "program": "our DFT code", "energy_above_hull_meV_per_atom": 0, "magnetic_order": "none"}, "notes_on_the_results": {"notes": ["Charges from +2 to 0 were calculated, in a supercell of 80 atoms whose images lie 10.5 Å apart. There, at one mean-value k-point, away from Γ, VASP relaxed eight defect structures with PBEsol, and then, with r²SCAN, the best at each charge that the defect held. A relaxation stops, often at its first step in the second functional, once it is predicted to gain under 4 meV more in the first or 8 meV in the second, and that gain is counted. One that runs out of steps may have up to 50 meV left. The size correction (after Kumagai and Oba) uses a static permittivity of 9.9 to 15.7 by axis. Of three sites it is on the one that is lowest at a charge of +2, by 1.37 and 1.44 eV in PBEsol. Its other charges were started only there, and on another site its levels may differ. Of the four sites that O has, only three were calculated.", "Aligned by the mean electrostatic potential, HSE06's valence-band top lies 0.43 eV below r²SCAN's, and its conduction-band bottom 0.55 eV above r²SCAN's, whose gap is 3.22 eV with the supercell's settings. These values leave out spin–orbit coupling, which hardly changes the ground state's gap. Unless it is said below, a deep level stays put while those edges move, so its depth changes by that edge's shift.", "The level (+2/0) takes more than one electron at once, but there the charge +1 lies 0.05 eV higher, so near that a negative U isn't shown.", "At a charge of +2, its 2 nearest Bi (at first 2.20 to 2.23 Å away) move about 0.3 Å outwards, and its 2 nearest Ca (at first 2.29 to 2.32 Å away) move about 0.2 Å outwards. At a charge of 0, its 2 nearest Bi (at first 2.20 to 2.23 Å away) move about 0.1 Å inwards, and its 2 nearest Ca (at first 2.29 to 2.32 Å away) move about 0.1 Å outwards.", "At a charge of 0 the defect can capture a hole from the valence-band top, which frees 2.23 eV. The atoms then move, by 4.1 amu^½ Å in mass-weighted distance, and give 0.87 eV to phonons, so the emission peaks at 1.35 eV. Of that relaxation, 0.30 eV is the correction for the cell's size, mostly for the ions' polarisation beyond it. The motion and its forces are only those within the cell. By the forces that set off that motion, the phonons' mean energy is 43 meV, and so the Huang–Rhys factor is 20. That makes the band 0.45 eV wide at half its height in the cold, and 0.55 eV at 300 K. The two states' parabolas cross 0.52 eV up, which is the classical barrier to capture without light. Any error in HSE06's gap passes into these energies. This capture is at the level (+1/0), 2.23 eV above the valence-band top and 1.98 eV below the conduction-band bottom. That isn't among the levels above, since the state at a charge of +1 misses being stable by 0.05 eV where it comes nearest. In that state, with one unpaired electron and 51% of the atoms' spin on two Bi, its 2 nearest Bi (at first 2.20 to 2.23 Å away) move about 0.05 Å outwards, and its 2 nearest Ca (at first 2.29 to 2.32 Å away) move about 0.15 Å outwards. Stiff modes rule the phonons' mean energy, so the Huang–Rhys factor is a lower bound. The hole is taken from its band's edge, though by this method it first traps itself in this crystal, by 0.37 eV, which would lower the zero-phonon line by as much. In our tests in GaN, this method's emission peaks were 0.15 to 0.9 eV too low.", "No run was made at a negative charge, since the search stops where PBEsol shows no level of the defect's own for more electrons, so such a state isn't ruled out.", "O₂ is taken as no richer than at 1000 K and 1 bar, and all else is at 0 K. With the Fermi level less than 1.26 eV above the valence-band top its energy is below zero, so it would form until it had pushed the Fermi level back.", "The remaining notes are on the crystal's structure and ground state.", "Without spin–orbit coupling, a wide gap in r²SCAN of an oxide of Bi is typically within about 10% of the measured edge of absorption."]}, "run_times": {"this_property": ["Our DFT code, r²SCAN single point (20 atoms, 36 k-points): 10 s on 4 vCPUs (AMD EPYC 9R45).", "Our DFT code, HSE06 single point with band energies (20 atoms, 36 k-points, bands at 4 k-points): 1.8 min on 16 vCPUs (AMD EPYC).", "Our DFT code, r²SCAN single point with band energies (20 atoms, 64 k-points, bands at 4 k-points): 21 s on 4 vCPUs (Intel Xeon 6975P-C).", "Our DFT code, r²SCAN DFPT Γ-point phonons, permittivity and Born charges with their ground state (20 atoms, 36 k-points, further k-points of its own for the field's response): 6 s on one H100 GPU.", "pydefect, finite-size charge corrections, 10 runs: 2 to 3 s each on 4 vCPUs, summing to 21 s.", "Its runs, timed or not, include those on the perfect crystal, and any on an element, but not those behind its hull of competing phases."]}}